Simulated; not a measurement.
{"formula": "Rb4HgAs2", "space_group": "R-3m", "property": "effective masses", "method": {"name": "r²SCAN+rVV10 without spin–orbit coupling or phonons, as the bare bands' conductivity masses, averaged over each edge's carriers at 300 K", "program": "The DFT code and BoltzTraP2 26.3.1", "known_error": "In our tests against HSE06 with spin–orbit coupling, r²SCAN's mean masses were 8% off for the electrons of 12 semiconductors and 13% off for the holes of nine, which were mostly too light."}, "notes": ["A carrier's mass is the harmonic mean over directions.", "The distance to the next band is the least at one k-point, among the states within 0.1 eV of the edge.", "Coordinates of k are in the reciprocal axes of the conventional cell.", "The remaining notes are on the crystal's structure and ground state.", "Without spin–orbit coupling, a narrow gap in r²SCAN+rVV10 of a compound of Sb, Te, Hg or Tl can be too wide as well as too narrow."], "values": {"electron_mass_mₑ": 0.28, "electron_masses_by_direction_mₑ": {"in the ab plane": 0.31, "along c": 0.25}, "electron_density_of_states_mass_mₑ": 0.28, "effective_density_of_conduction_states_at_300_K_per_cm3": 3.7e+18, "conduction_bottom_at": "Γ", "distance_to_the_next_conduction_band_eV": 1.59, "hole_mass_mₑ": 2.7, "hole_masses_by_direction_mₑ": {"in the ab plane": 2.2, "along c": 5.5}, "hole_density_of_states_mass_mₑ": 5.9, "effective_density_of_valence_states_at_300_K_per_cm3": 3.6e+20, "valence_top_at": "zone-boundary point k = (0.5, 0, 0.5)", "distance_to_the_next_valence_band_eV": 0.14}, "structure": {"cell": {"a": 5.954, "c": 28.411}, "sites": [["Rb", "6c", 0, 0, 0.2074], ["Rb", "6c", 0, 0, 0.384], ["Hg", "3a", 0, 0, 0], ["As", "6c", 0, 0, 0.0874]], "relaxed_in": "r²SCAN+rVV10", "starting_structure": "a calculated one, made by putting other elements into a structure from the Materials Project or the Crystallography Open Database and relaxing it with the learned potential PET-OMat"}, "ground_state": {"method": "r²SCAN+rVV10", "program": "dft", "energy_above_hull_meV_per_atom": 0, "magnetic_order": "none"}, "run_times": {"this_property": ["r²SCAN+rVV10 single point with band energies, 2 runs (7 atoms, 108 k-points): 10 s (bands at 28 k-points) and 12 s (bands at 41 k-points) on 4 vCPUs (AMD EPYC).", "r²SCAN+rVV10 single point with band energies, 4 runs (7 atoms, 108 k-points): from 7 s (bands at 115 k-points) to 12 s (bands at 320 k-points) on 16 vCPUs (AMD EPYC), summing to 39 s.", "BoltzTraP2, band interpolation and Boltzmann transport (7 atoms, 3 bands, 324 irreducible k-points): 11 s on 4 vCPUs (Intel Xeon).", "Together these used 13 vCPU-minutes."]}}